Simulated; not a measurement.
{"formula": "YAgHg2F8", "space_group": "I422", "property": "relaxed structure and formation energy", "method": {"name": "r²SCAN", "program": "our DFT code", "known_error": "On oxides and halides in our tests, it missed measured formation enthalpies by 0.07 eV per atom and volumes by 1% on average. Its competing phases and elements may have used any of our builds. Put on one zero, their energies agreed within 0.13 meV per atom in nine of ten, but about one magnetic run in fifty ended in another state."}, "notes": ["The values with spin–orbit coupling rest on a further run, with no atom moved. All the others leave it out. In our tests on six compounds, our DFT code and VASP differed by 0.01 eV per atom on average in the coupling's effect on the formation energy.", "The hull is built from a list of measured and predicted phases of these elements, in the same method. Most of those were relaxed by a learned potential and then loosely by DFT, which in a few left the potential's cell as it was.", "In our tests the cohesive energies of 22 transition metals missed by 0.4 eV per atom on average, and a compound carries its elements' errors in proportion.", "Our list of phases has no other structure of this formula, so none was compared.", "r²SCAN puts Cu's and Ag's filled d levels too high, so such a compound's gap is typically 1 to 2 eV too narrow, and can close.", "With spin–orbit coupling a gap in r²SCAN is usually too narrow, so it needn't be nearer the real one than the gap without."], "values": {"formation_energy_eV_per_atom": -2.475, "energy_above_hull_meV_per_atom": 24, "cohesive_energy_eV_per_atom": 3.72, "band_gap_eV": 1.01, "gap_is_direct": true, "least_direct_gap_eV": 1.01, "density_g_per_cm3": 7.23, "volume_Å3_per_atom": 14.35, "magnetic_order": "none", "formation_energy_with_spin_orbit_eV_per_atom": -2.463, "band_gap_with_spin_orbit_eV": 0.9, "least_direct_gap_with_spin_orbit_eV": 0.92, "dimensions_of_bonding": 3, "is_polar": false, "nearest_neighbours_Å": {"Y–F": 2.29, "Hg–F": 2.3, "Ag–F": 2.51}, "neighbours": {"Ag": "8 F at 2.51 Å [AgF₈ cube]", "Y": "8 F at 2.29 Å [YF₈ cube]", "Hg": "8 F (4 at 2.30 and 4 at 2.57 Å)", "F": "1 Y at 2.29 Å, 2 Hg at 2.30 and 2.57 Å and 1 Ag at 2.51 Å"}, "shortest_distances_of_other_pairs_Å": {"Ag–Hg": 3.92, "Y–Hg": 3.92, "Ag–Y": 3.97, "Hg–Hg": 3.97}, "lowest_mixture_of_other_formulas": [{"formula": "HgF2", "space_group": "Fm-3m", "share_of_atoms": 0.5, "formation_energy_eV_per_atom": -1.614, "structure_is_from": "the Materials Project"}, {"formula": "YAgF4", "space_group": "Pnma", "share_of_atoms": 0.5, "formation_energy_eV_per_atom": -3.386, "structure_is_by_analogy": true}], "energy_above_that_mixture_meV_per_atom": 24}, "structure": {"cell": {"a": 5.611, "c": 10.94}, "sites": [["Ag", "2a", 0, 0, 0], ["Y", "2b", 0, 0, 0.5], ["Hg", "4d", 0, 0.5, 0.25], ["F", "16k", 0.2115, 0.2537, 0.6224]], "relaxed_in": "r²SCAN", "before_relaxation": {"source": "a calculated one, made by putting other elements into a structure from the Materials Project or the Crystallography Open Database and relaxing it with the learned potential PET-OMat", "space_group": "I422", "cell": {"a": 5.738, "c": 11.133}, "sites": [["Ag", "2a", 0, 0, 0], ["Y", "2b", 0, 0, 0.5], ["Hg", "4d", 0, 0.5, 0.25], ["F", "16k", 0.1988, 0.2614, 0.6196]]}}, "notes_on_the_results": {"notes": ["DFT reaches this structure both by itself and after a learned potential has taken the relaxation's first steps. No distortion of lower symmetry was looked for, except any that an order of spins or orbitals brings, so the crystal may be unstable against one.", "Through its 8 F, Ag shares edges with 4 Y and 8 Hg. Through its 8 F, Y shares edges with 4 Ag and 8 Hg. Through its 8 F, Hg shares edges with 4 Ag, 4 Y and 4 Hg.", "The formation energy is relative to fcc Ag, hcp Y (ferromagnetic in r²SCAN, unlike the real metal; the moments lower that metal by about 40 meV per Y atom), solid Hg and F₂ molecules.", "No moments survive from a start with parallel spins.", "The band gap is direct, at Γ. The valence bands are as high at the zone-boundary point k = (0, 0, 1), to within 0.01 eV. Here k is in the reciprocal axes of the conventional cell."]}, "run_times": {"relaxation_and_ground_state": ["The learned potential PET-MAD, first guess at the structure, which DFT may not use (12 atoms): 19 s on 4 vCPUs (AMD EPYC).", "Our DFT code, r²SCAN single point, 3 runs (12 atoms): from 10 s (32 k-points) to 18 s (75 k-points, spin-polarised) on 4 vCPUs (Intel Xeon), summing to 40 s.", "Our DFT code, r²SCAN relaxation, 4 runs (12 atoms): from 8 s (32 k-points, 5 steps) to 68 s (245 k-points, 2 steps) on 4 vCPUs, summing to 1.9 min.", "Our DFT code, r²SCAN single point with band energies, 2 runs (12 atoms, 75 k-points): 10 s (bands at 12 k-points) and 13 s (bands at 39 k-points) on 4 vCPUs (Intel Xeon).", "Our DFT code, r²SCAN+SOC single point with band energies (12 atoms, 32 k-points, bands at 9 k-points): 28 s on 4 vCPUs (Intel Xeon Platinum 8488C).", "Our DFT code, r²SCAN+SOC single point with band energies (12 atoms, 32 k-points, with a search for the band edges over many further k-points): 12 s on 16 vCPUs (AMD EPYC).", "Together these used 18 vCPU-minutes."]}}